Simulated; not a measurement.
{"formula": "Ag2SO4", "space_group": "Fddd", "property": "elastic stiffness", "method": {"name": "r²SCAN, from the stresses under strains of about 1% with the atoms relaxed, at 0 K", "program": "dft", "known_error": "In our tests of r²SCAN on semiconductors and insulators without moments, the bulk modulus was typically 6% from the measured one (167 crystals), and the shear modulus 4%, mostly too high (57)."}, "notes": ["The constants are the independent ones, in Voigt's notation, with x along a and y in the plane of a and b.", "The first three moduli are a polycrystal's, as Hill's means of Reuss's and Voigt's bounds, and they give the sound speeds and the Debye temperature. The hydrostatic bulk modulus is a single crystal's, in the limit of zero pressure. The minimum conductivity is Cahill's estimate of what vibrations alone would carry in the same solid fully disordered, at high temperature, and isn't the crystal's.", "An elastically stable crystal can still have unstable vibrations.", "The remaining notes are on the crystal's structure and ground state.", "r²SCAN puts Cu's and Ag's filled d levels too high, so such a compound's gap is typically 0.8 to 1.5 eV too narrow, and can close."], "values": {"bulk_modulus_GPa": 68.7, "shear_modulus_GPa": 11.1, "young_modulus_GPa": 31.6, "poisson_ratio": 0.42, "elastically_stable": true, "elastic_constants_GPa": {"C11": 79.4, "C12": 55.0, "C13": 65.9, "C22": 70.3, "C23": 69.8, "C33": 129, "C44": 6.6, "C55": 14.9, "C66": 9.2}, "density_g_per_cm3": 5.41, "hydrostatic_bulk_modulus_GPa": 64.1, "bulk_modulus_bounds_GPa": [64.1, 73.3], "shear_modulus_bounds_GPa": [10.2, 12.0], "universal_anisotropy_index": 1.0, "bulk_over_shear_modulus": 6.2, "young_moduli_along_x_y_z_GPa": [34.2, 24.3, 56.1], "linear_compressibilities_along_x_y_z_per_TPa": [6.32, 10.4, -1.08], "longitudinal_sound_speed_km_per_s": 3.93, "transverse_sound_speed_km_per_s": 1.43, "mean_sound_speed_km_per_s": 1.63, "debye_temperature_K": 203, "minimum_lattice_thermal_conductivity_W_per_m_K": 0.66}, "measured": ["Measured: density 5.45 g/cm³ (orthorhombic, 302.4 K).", "Measured: density 5.363 g/cm³ (298 K)."], "structure": {"origin_choice": 2, "cell": {"a": 5.573, "b": 10.964, "c": 12.539}, "sites": [["Ag", "16f", 0.125, 0.4262, 0.125], ["S", "8a", 0.125, 0.125, 0.125], ["O", "32h", 0.0267, 0.2955, 0.4436]], "relaxed_in": "r²SCAN", "starting_structure": "a calculated one from the Materials Project"}, "ground_state": {"method": "r²SCAN", "program": "dft", "energy_above_hull_meV_per_atom": 0, "magnetic_order": "none"}, "notes_on_the_results": {"notes": ["The remaining notes are on the crystal's structure and ground state.", "The crystal's relaxation began in space group P1 with 14 atoms in the primitive cell, and ended within 0.03 Å of the higher symmetry of space group Fddd."]}, "run_times": {"this_property": ["r²SCAN relaxation in a fixed cell for the elastic constants, 13 runs (14 atoms, 120 k-points): from 11 s (1 step) to 42 s (8 steps) on 16 vCPUs, summing to 5.4 min."]}}